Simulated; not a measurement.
{"material": "amorphous SiO₂/largely crystalline HfO₂ with an oxide layer of 75% Mo and 25% Ge", "family": "dipole layers between amorphous silica and largely crystalline hafnia", "design": {"dopant": "Ge", "codopant": "Mo", "share": 75}, "added_cations_1e14_per_cm2": {"Ge": 1.81, "Mo": 5.44}, "method": "Learned potentials made this structure. NEP89 quenched the two films, and PET-MAD relaxed them, and then, with every mass set to 25 u, melted the middle of the stack at 5000 K, held it at 3200 K for 4.5 ps, cooled it to 1400 K in 9 ps and then to 100 K, and relaxed it. r²SCAN at 500 eV (PAW, Γ point, dipole correction) then relaxed it for up to 12 steps, towards 0.12 eV/Å. Atoms tagged 0 stayed where the potentials put them, and those tagged 2 moved as one body. The undoped stacks' and crystalline oxides' values were calculated beforehand in the DFT code, with the same PAW files. A threshold shift is the vacuum step of a blank, which is the same stack with a layer of HfO₂, less this stack's.", "check_against_measurements": "This method missed its check: for six elements, differences between mean shifts were 0.32 V off, where 0.25 was allowed and predicting no change gives 0.44. That supports a large change's direction, and not its size. The other quantities are unchecked. No measured shift was compared for Ge. No measured shift was compared for Mo.", "limits": "There is no silicon channel, gate metal or fixed charge, and the layer was put at the interface by hand. The potentials have no explicit long-range electrostatics. PET-MAD's energies favour large dipoles more than r²SCAN's do, so it probably exaggerates differences between layers. The slab's free faces can set its gap. The melt's height is fixed by an assumed volume for each oxide, which the added thickness mostly repeats.", "note": "This is one small glass. Its step scatters from glass to glass by 0.6 to 1.2 V, depending on the layer, so only the mean of many is a prediction. A state's shares are as the DFT code divides it among the atoms, and another division would give other shares.", "zero_of_the_shifts": "The blank only adds HfO₂ to HfO₂, which should shift nothing, yet its vacuum step lies 0.26 ± 0.05 V from that of the stack with no layer, for an unknown cause. So the zero of these shifts is unsure by about that much, and those from the blank were mostly more negative than the measured ones. This layer's mean shift is negative from the blank and positive from the stack with no layer, so the calculation doesn't show which way it moves a threshold.", "threshold_shift_of_all_cells_V": {"mean": -0.179, "standard_error": 0.084, "cells": 123, "mean_from_the_stack_with_no_layer": 0.086}, "r2SCAN": {"vacuum_step_hafnia_less_silica_eV": -0.91, "slab_gap_eV": 1.774, "highest_filled_state_shares": {"Si": 0.0, "O": 0.96, "Hf": 0.02, "Mo": 0.01, "Ge": 0.02}, "lowest_empty_state_shares": {"Si": 0.03, "O": 0.37, "Hf": 0.0, "Mo": 0.6, "Ge": 0.0}, "threshold_shift_V": -0.598, "largest_force_left_eV_per_angstrom": 0.105, "dopants": {"Ge": {"effective_coordination_number": 4.44, "oxygen_bond_angstrom": 1.79, "share_of_its_oxygens_on_Si": 0.11, "share_of_its_oxygens_on_Hf": 0.56}, "Mo": {"effective_coordination_number": 4.01, "oxygen_bond_angstrom": 1.785, "share_of_its_oxygens_on_Si": 0.33, "share_of_its_oxygens_on_Hf": 0.33}}, "Si_O_Si_bridges": 41, "oxygens_on_one_Si": 15, "O_O_bonds": 0}, "structure_from_the_learned_potentials": {"cell_angstrom": [10.5, 10.5, 31.0], "elements": "Si O O O O O O Si O Si O O Si O Si Si O O O O O O O Si O Si Si Si O Si O O Si O Si O O O Si Si O O O O O O Si Si O O O O O O Si Si O O O O O Si Si O O O O Si O Si O Si O Hf Hf O Hf Hf Hf O O Hf Hf O O Hf Hf O Hf O O O O O O O Hf O Hf Hf O O O Hf O O O O O O Hf O O Hf O O O Hf O O O Hf O O O Hf O Hf O O O O O O O Hf Hf O Hf Hf O O O O O O Mo O O Ge Mo O Mo Mo O O O Mo O O O O Mo O O O O O O O O O O Ge", "tags": "000101010101000101100110101010011100000101101001111000110010110010111110122221212221221211212122211112212211221111111222222112211121212112212111111111111111111111111111111111", "positions_angstrom": [[4.192, 7.309, 6.598], [10.113, 2.678, 7.274], [5.676, 0.878, 5.476], [0.892, 4.288, 21.868], [7.445, 2.252, 6.981], [5.201, 7.018, 12.632], [2.158, 2.069, 6.752], [5.654, 9.956, 11.326], [2.629, 6.923, 6.37], [0.51, 3.111, 20.668], [1.363, 6.406, 8.698], [2.569, 7.013, 11.177], [7.486, 5.762, 8.932], [6.693, 7.176, 8.819], [5.198, 10.013, 6.295], [8.276, 0.275, 10.12], [8.448, 8.192, 6.731], [7.62, 5.102, 10.405], [7.975, 7.686, 12.071], [10.499, 6.681, 6.331], [5.989, 3.708, 5.608], [3.6, 4.944, 12.385], [10.464, 7.602, 10.869], [3.377, 1.341, 7.548], [5.692, 1.096, 14.179], [1.363, 6.176, 7.071], [7.171, 1.639, 14.476], [5.959, 2.256, 6.358], [4.408, 0.351, 11.861], [1.162, 3.162, 7.434], [6.44, 9.789, 7.316], [9.37, 3.347, 11.395], [1.172, 6.546, 10.371], [9.2, 10.062, 11.301], [8.837, 1.728, 7.579], [5.156, 6.067, 6.238], [8.263, 9.516, 9.134], [6.666, 4.734, 7.978], [5.213, 7.354, 9.436], [0.449, 3.659, 11.672], [4.788, 8.552, 5.692], [5.865, 3.704, 11.888], [4.777, 6.077, 10.289], [4.737, 2.256, 7.458], [6.763, 0.478, 10.691], [1.644, 3.34, 8.99], [6.424, 5.077, 6.384], [4.301, 0.973, 13.37], [4.213, 7.003, 21.514], [3.78, 2.486, 13.148], [1.328, 2.345, 11.22], [8.926, 6.031, 8.249], [8.643, 1.626, 9.186], [3.774, 10.405, 6.964], [4.259, 3.516, 12.004], [6.602, 7.831, 13.043], [4.245, 7.67, 8.196], [7.83, 5.786, 5.884], [5.226, 8.735, 10.345], [1.404, 4.589, 6.748], [7.57, 8.289, 17.704], [9.406, 8.475, 11.795], [8.938, 6.659, 6.738], [8.978, 0.225, 6.966], [0.865, 1.774, 21.689], [2.813, 1.052, 9.045], [0.798, 5.069, 10.945], [2.409, 2.344, 9.995], [3.77, 2.996, 10.555], [4.002, 6.349, 11.703], [6.242, 9.369, 12.713], [8.029, 9.513, 7.524], [0.803, 4.46, 17.337], [9.543, 1.532, 25.097], [4.295, 9.365, 23.996], [0.796, 7.926, 25.521], [6.044, 1.53, 25.098], [2.044, 2.832, 17.645], [9.543, 6.781, 25.096], [4.133, 1.597, 21.168], [2.545, 8.249, 23.704], [7.793, 9.368, 24.0], [2.544, 6.778, 25.093], [4.211, 4.418, 21.737], [0.791, 5.486, 25.463], [0.794, 4.115, 23.995], [9.592, 5.985, 21.444], [7.789, 5.488, 25.47], [4.54, 3.247, 19.971], [6.857, 5.129, 15.769], [7.795, 2.68, 25.524], [0.73, 9.737, 21.939], [6.044, 3.001, 23.708], [6.063, 7.291, 19.95], [7.795, 7.93, 25.524], [4.293, 7.926, 25.522], [7.793, 4.118, 23.998], [2.771, 5.781, 19.415], [7.83, 8.422, 19.984], [6.045, 0.65, 21.321], [4.207, 9.6, 21.747], [2.544, 2.998, 23.703], [4.292, 2.677, 25.522], [0.523, 9.997, 18.214], [7.789, 0.239, 25.472], [9.532, 0.279, 23.513], [6.204, 2.046, 19.757], [6.161, 4.534, 19.917], [0.796, 2.677, 25.521], [2.54, 0.274, 23.511], [2.368, 0.416, 21.383], [0.778, 7.344, 18.195], [9.121, 6.887, 19.599], [2.516, 5.832, 21.468], [0.713, 1.28, 17.567], [4.949, 9.443, 16.413], [1.811, 3.096, 19.697], [0.795, 9.365, 23.996], [9.543, 8.253, 23.708], [6.039, 0.278, 23.512], [0.791, 0.236, 25.465], [4.294, 4.116, 23.995], [2.541, 5.524, 23.511], [7.885, 9.645, 21.752], [9.932, 4.503, 20.025], [6.044, 6.778, 25.097], [6.038, 5.527, 23.51], [6.118, 5.848, 21.405], [9.429, 9.844, 19.574], [7.828, 7.022, 21.68], [4.294, 0.235, 25.468], [6.936, 7.699, 14.629], [6.045, 8.251, 23.709], [8.342, 3.952, 18.081], [9.532, 5.528, 23.511], [7.866, 3.207, 20.124], [9.578, 0.455, 21.378], [9.544, 3.002, 23.708], [2.544, 1.529, 25.095], [9.875, 5.582, 18.194], [4.294, 5.484, 25.466], [7.225, 2.331, 15.923], [7.867, 4.425, 21.8], [0.867, 6.88, 21.467], [9.704, 2.164, 20.098], [2.157, 9.176, 16.937], [2.569, 7.092, 18.182], [7.71, 2.561, 13.258], [0.45, 0.705, 14.402], [4.73, 8.426, 20.425], [3.454, 10.171, 16.141], [3.622, 8.366, 19.046], [9.795, 10.015, 14.634], [7.716, 4.004, 11.989], [6.008, 9.705, 19.94], [3.32, 0.054, 14.291], [5.598, 6.717, 17.22], [7.052, 7.08, 16.472], [8.022, 5.214, 13.082], [3.076, 6.499, 16.706], [8.151, 0.299, 14.518], [10.022, 8.707, 13.322], [0.69, 4.249, 15.08], [7.804, 1.671, 21.587], [3.869, 3.372, 18.196], [8.785, 6.286, 16.765], [0.636, 3.803, 13.267], [2.104, 3.281, 15.562], [9.473, 3.745, 15.5], [0.954, 5.907, 14.992], [1.875, 10.347, 19.583], [3.428, 1.189, 16.957], [10.001, 9.422, 16.26], [7.891, 3.908, 16.364]]}, "structure_after_r2SCAN": {"cell_angstrom": [10.5, 10.5, 31.0], "elements": "Si O O O O O O Si O Si O O Si O Si Si O O O O O O O Si O Si Si Si O Si O O Si O Si O O O Si Si O O O O O O Si Si O O O O O O Si Si O O O O O Si Si O O O O Si O Si O Si O Hf Hf O Hf Hf Hf O O Hf Hf O O Hf Hf O Hf O O O O O O O Hf O Hf Hf O O O Hf O O O O O O Hf O O Hf O O O Hf O O O Hf O O O Hf O Hf O O O O O O O Hf Hf O Hf Hf O O O O O O Mo O O Ge Mo O Mo Mo O O O Mo O O O O Mo O O O O O O O O O O Ge", "tags": "000101010101000101100110101010011100000101101001111000110010110010111110122221212221221211212122211112212211221111111222222112211121212112212111111111111111111111111111111111", "positions_angstrom": [[4.192, 7.309, 6.598], [10.113, 2.678, 7.274], [5.676, 0.878, 5.476], [1.087, 4.297, 21.597], [7.445, 2.252, 6.981], [5.189, 7.047, 12.584], [2.158, 2.069, 6.752], [5.65, 9.973, 11.276], [2.629, 6.923, 6.37], [0.708, 3.129, 20.39], [1.363, 6.406, 8.698], [2.556, 7.033, 11.161], [7.486, 5.762, 8.932], [6.693, 7.176, 8.819], [5.198, 10.013, 6.295], [8.278, 0.281, 10.111], [8.448, 8.192, 6.731], [7.626, 5.11, 10.395], [7.95, 7.693, 11.942], [10.499, 6.681, 6.331], [5.989, 3.708, 5.608], [3.598, 4.961, 12.361], [10.453, 7.602, 10.789], [3.377, 1.341, 7.548], [5.715, 1.111, 14.091], [1.363, 6.176, 7.071], [7.215, 1.606, 14.38], [5.959, 2.256, 6.358], [4.404, 0.373, 11.784], [1.162, 3.162, 7.434], [6.44, 9.789, 7.316], [9.387, 3.339, 11.29], [1.172, 6.545, 10.354], [9.209, 10.072, 11.282], [8.837, 1.728, 7.579], [5.156, 6.067, 6.238], [8.263, 9.516, 9.134], [6.666, 4.734, 7.978], [5.213, 7.354, 9.436], [0.458, 3.639, 11.607], [4.788, 8.552, 5.692], [5.884, 3.742, 11.885], [4.76, 6.075, 10.27], [4.737, 2.256, 7.458], [6.761, 0.495, 10.652], [1.644, 3.34, 8.99], [6.424, 5.077, 6.384], [4.318, 1.0, 13.291], [4.398, 7.033, 21.247], [3.795, 2.505, 13.087], [1.344, 2.315, 11.19], [8.926, 6.031, 8.249], [8.643, 1.626, 9.186], [3.774, 10.405, 6.964], [4.281, 3.55, 11.966], [6.607, 7.843, 12.95], [4.245, 7.67, 8.196], [7.83, 5.786, 5.884], [5.219, 8.75, 10.308], [1.404, 4.589, 6.748], [7.717, 8.276, 17.502], [9.395, 8.46, 11.716], [8.938, 6.659, 6.738], [8.978, 0.225, 6.966], [1.057, 1.792, 21.418], [2.813, 1.052, 9.045], [0.816, 5.064, 10.916], [2.431, 2.35, 9.985], [3.786, 3.042, 10.51], [3.984, 6.366, 11.682], [6.238, 9.386, 12.659], [8.029, 9.513, 7.524], [0.954, 4.391, 17.107], [9.736, 1.546, 24.82], [4.488, 9.38, 23.718], [0.99, 7.941, 25.243], [6.237, 1.545, 24.82], [2.271, 2.792, 17.388], [9.736, 6.796, 24.818], [4.318, 1.62, 20.898], [2.738, 8.263, 23.426], [7.986, 9.383, 23.722], [2.738, 6.793, 24.816], [4.4, 4.437, 21.469], [0.984, 5.5, 25.185], [0.987, 4.129, 23.717], [9.801, 5.984, 21.179], [7.982, 5.502, 25.192], [4.717, 3.27, 19.692], [6.936, 5.123, 15.62], [7.988, 2.695, 25.246], [0.92, 9.761, 21.664], [6.238, 3.015, 23.43], [6.264, 7.305, 19.709], [7.989, 7.944, 25.246], [4.487, 7.941, 25.244], [7.986, 4.132, 23.72], [3.005, 5.743, 19.145], [8.027, 8.43, 19.737], [6.224, 0.66, 21.04], [4.402, 9.618, 21.464], [2.738, 3.013, 23.425], [4.485, 2.692, 25.244], [0.715, 9.984, 17.983], [7.982, 0.253, 25.194], [9.725, 0.294, 23.235], [6.375, 2.058, 19.487], [6.335, 4.546, 19.659], [0.99, 2.691, 25.244], [2.733, 0.289, 23.234], [2.563, 0.441, 21.116], [0.983, 7.268, 17.939], [9.309, 6.883, 19.341], [2.724, 5.863, 21.205], [0.929, 1.237, 17.28], [5.127, 9.334, 16.141], [2.024, 3.069, 19.429], [0.988, 9.379, 23.718], [9.736, 8.267, 23.43], [6.233, 0.292, 23.234], [0.984, 0.25, 25.187], [4.487, 4.13, 23.717], [2.734, 5.538, 23.233], [8.066, 9.662, 21.481], [10.182, 4.516, 19.747], [6.238, 6.793, 24.819], [6.231, 5.542, 23.232], [6.316, 5.859, 21.142], [9.625, 9.859, 19.319], [8.033, 7.03, 21.426], [4.488, 0.25, 25.19], [7.01, 7.686, 14.5], [6.238, 8.266, 23.431], [8.5, 3.965, 17.884], [9.725, 5.542, 23.233], [8.031, 3.2, 19.873], [9.774, 0.473, 21.112], [9.737, 3.017, 23.43], [2.738, 1.544, 24.817], [10.052, 5.599, 17.947], [4.487, 5.499, 25.189], [7.305, 2.342, 15.8], [8.071, 4.442, 21.522], [1.068, 6.891, 21.183], [9.893, 2.186, 19.838], [2.329, 9.093, 16.734], [2.78, 7.049, 17.912], [7.765, 2.49, 13.138], [0.45, 0.697, 14.175], [4.925, 8.441, 20.142], [3.639, 10.109, 16.003], [3.819, 8.345, 18.767], [9.83, 9.997, 14.497], [7.751, 3.986, 11.949], [6.192, 9.721, 19.653], [3.343, 0.069, 14.2], [5.732, 6.684, 17.143], [7.144, 7.04, 16.32], [8.095, 5.179, 13.05], [3.261, 6.454, 16.425], [8.165, 0.251, 14.451], [10.023, 8.642, 13.234], [0.815, 4.241, 14.98], [7.983, 1.678, 21.317], [4.086, 3.389, 17.893], [8.899, 6.269, 16.552], [0.654, 3.769, 13.185], [2.266, 3.248, 15.345], [9.567, 3.746, 15.335], [1.076, 5.896, 14.834], [2.08, 10.338, 19.326], [3.692, 1.085, 16.896], [10.143, 9.415, 16.106], [8.005, 3.917, 16.189]]}, "run_times": ["melt and quench of 2 cells with the learned potential PET-MAD, 64 runs (174 atoms): 3,781 to 7,024 s each on 4 vCPUs (AMD EPYC, Intel Xeon).", "r²SCAN relaxation, 128 runs (174 atoms): 132 to 1,080 s each on 16 vCPUs (AMD EPYC, Intel Xeon).", "HSE06 single point, 3 runs (174 atoms): 662 to 1,084 s each on 16 vCPUs (AMD EPYC, Intel Xeon)."]}